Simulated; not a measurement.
{"formula": "RbFe2S3", "space_group": "Cmcm", "property": "band gap", "method": {"name": "HSE06, without phonons or spin–orbit coupling", "program": "dft", "known_error": "In our tests on 44 magnetic insulators of 3d metals, HSE06 missed the measured gap, mostly an edge of absorption, by 0.7 eV on average, and was usually too wide."}, "notes": ["Whether the gap is direct is judged in the zone of the magnetic cell, which is twice as large as the crystal's primitive cell and folds its bands.", "HSE06 can open a false gap in a magnetic chalcogenide, pnictide or intermetallic compound of V, Cr, Fe, Co or Ni that is really a metal, or make a real gap far too wide: in one of our tests three times the measured one.", "The remaining notes are on the crystal's structure and ground state.", "r²SCAN can choose the wrong magnetic order, or give one to a crystal that really has none."], "structure": {"cell": {"a": 9.218, "b": 11.472, "c": 5.496}, "sites": [["Rb", "4c", 0, 0.1707, 0.25], ["Fe", "8e", 0.3553, 0, 0], ["S", "4c", 0, 0.6134, 0.25], ["S", "8g", 0.2257, 0.8911, 0.25]], "relaxed_in": "r²SCAN", "starting_structure": "a measured one from the Crystallography Open Database"}, "values": {"band_gap_eV": 2.43, "gap_type": "indirect", "least_direct_gap_eV": 2.48}, "ground_state": {"method": "r²SCAN", "program": "dft", "energy_above_hull_meV_per_atom": 0, "band_gap_eV": 1.38, "magnetic_order": "antiferromagnetic"}, "run_times": {"this_property": ["HSE06 single point with band energies (24 atoms, 12 k-points, bands at 9 k-points, spin-polarised): 95 s on 16 vCPUs (AMD EPYC)."]}}